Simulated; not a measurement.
{"formula": "K2PtBr4", "space_group": "P4/mmm", "property": "surface energy and band edges", "of": {"face": "(1 1 0)", "termination": "half a plane of K, with Br at 0.14 Å beneath it as cut"}, "method": {"name": "r²SCAN+rVV10 on a slab, with HSE06 for the band edges that are marked so", "program": "dft", "known_error": "In our tests on ten faces, ionisation energies were on average 0.4 eV off in HSE06 and 0.8 in r²SCAN, and up to 1.1 and 1.7 too low (MgO), and seven faces' affinities 0.3 and 0.4 eV off on average, and up to 0.9 and 1.2; the surface energy is untested."}, "notes": ["The cut leaves half of one plane on each side, and a face that ends in a whole plane can have very different values.", "The cut breaks 18.2 K–Br (3.35 Å) bonds per nm², for the two new faces together.", "The slab is bare and stoichiometric. A learned potential (PET-OMat) chose its cut and starting positions, from which r²SCAN+rVV10 relaxed it, with its middle held. A reconstruction may have been missed.", "The remaining notes are on the crystal's structure and ground state.", "In our tests on compounds of Rh, Ir, Pd, Pt or Au with oxygen or a halogen, the gap in r²SCAN+rVV10 was typically 30 to 50% narrower than HSE06's, which may itself be too wide.", "With spin–orbit coupling a gap in r²SCAN+rVV10 is usually too narrow, so it needn't be nearer the real one than the gap without."], "values": {"surface_energy_J_per_m2": 0.33, "ionisation_energy_eV": 4.6, "electron_affinity_eV": 2.95, "ionisation_energy_hse06_eV": 5.28, "electron_affinity_hse06_eV": 2.54, "gap_at_face_eV": 1.65, "tensile_surface_stress_averaged_over_directions_N_per_m": -0.1, "outer_atoms_move_out_from_slab_middle_A": {"K": -0.42}}, "structure": {"cell": {"a": 7.329, "c": 4.235}, "sites": [["K", "2e", 0, 0.5, 0.5], ["Pt", "1a", 0, 0, 0], ["Br", "4j", 0.2364, 0.2364, 0]], "relaxed_in": "r²SCAN+rVV10", "starting_structure": "a calculated one from the Materials Project", "slab": {"atoms": 56, "thickness_A": 20.7, "surface_cell": {"a": 8.47, "b": 10.36, "gamma": 90.0}}}, "ground_state": {"method": "r²SCAN+rVV10", "program": "dft", "energy_above_hull_meV_per_atom": 36, "magnetic_order": "none"}, "notes_on_the_results": {"notes": ["The values leave out spin–orbit coupling, which takes the crystal's gap from 1.65 to 1.41 eV, and can move both band edges."]}, "run_times": {"this_property": ["The learned potential PET-OMat, first guess at the structure, which DFT may not use (7 atoms): 10 s on 4 vCPUs (AMD EPYC).", "The learned potential PET-OMat, screening and relaxations of candidate slabs, 3 runs (at most 128 atoms): from 58 s (1 face) to 2.8 min (11 faces) on 16 vCPUs, summing to 4.8 min.", "r²SCAN+rVV10 relaxation in a fixed cell, 6 runs (cell with vacuum): from 17 s (28 atoms, 4 k-points, 4 steps) to 53 s (56 atoms, 4 k-points, 4 steps) on 16 vCPUs (Intel Xeon), summing to 3.2 min.", "r²SCAN+rVV10 single point, 7 runs (cell with vacuum): from 11 s (28 atoms, 9 k-points) to 28 s (56 atoms, 6 k-points) on 16 vCPUs (Intel Xeon), summing to 2.1 min.", "r²SCAN+rVV10 single point, 5 runs: from 14 s (7 atoms, 72 k-points) to 36 s (28 atoms, 4 k-points, cell with vacuum) on 4 vCPUs (Intel Xeon), summing to 2.0 min.", "r²SCAN+rVV10 single point with band energies, 3 runs (cell with vacuum): from 35 s (42 atoms, 9 k-points, bands at 16 k-points) to 68 s (56 atoms, 6 k-points, bands at 14 k-points) on 16 vCPUs (Intel Xeon), summing to 2.4 min.", "r²SCAN+rVV10 single point with band energies, 2 runs (7 atoms, bands at 1 k-point): 7 s (45 k-points) and 8 s (54 k-points) on 4 vCPUs (Intel Xeon).", "HSE06 single point with band energies (7 atoms, 54 k-points, bands at 3 k-points): 18 s on 16 vCPUs (Intel Xeon).", "HSE06 single point, 3 runs (4 k-points, cell with vacuum): from 60 s (28 atoms) to 2.9 min (42 atoms) on 16 vCPUs (Intel Xeon), summing to 4.9 min.", "Together these used 4.9 vCPU-hours.", "These runs were for 3 cuts of its faces together."]}}